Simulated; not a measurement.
{"formula": "SrBe2N2", "space_group": "I4/mcm", "property": "point defect", "of": {"defect": "Eu on Sr's site"}, "method": {"name": "HSE06 supercell at one k-point, with the atoms held where r²SCAN left them after a search in PBEsol, and corrected for its size", "program": "VASP 6.6.1, with our DFT code for the band gap and the permittivities, and pydefect 0.10.1 for the correction", "known_error": "Levels of a 4f shell weren't checked against measurement, but in r²SCAN Eu's lay 1.1 and 2.9 eV nearer the valence band, in two crystals, than an empirical model of spectra puts them."}, "notes": ["Charges from +3 to −1 were calculated, in a supercell of 80 atoms whose images lie 10.9 Å apart. There, at one mean-value k-point, away from Γ, VASP relaxed 17 defect structures with PBEsol, and then, with r²SCAN, the best at each charge that the defect held. A relaxation stops, often at its first step in the second functional, once it is predicted to gain under 4 meV more in the first or 8 meV in the second, and that gain is counted. One that runs out of steps may have up to 50 meV left. The size correction (after Kumagai and Oba) uses a static permittivity of 10.3 to 15.2 by axis.", "Where Eu has a partly filled d or f shell, its levels are less sure, since its structures and spins come from semilocal functionals, and a hybrid too can misplace such a shell. Spin–orbit coupling is left out, though it is strong in the f shell of Eu.", "Each charge's spin was set by Hund's rule. Only the nearest neighbours are listed, so longer bonds may be left out.", "The remaining notes are on the crystal's structure and ground state.", "The gap in r²SCAN is typically 20 to 30% too narrow, by our tests."], "caution": "Some of these results are doubtful; see the notes after them.", "structure": {"cell": {"a": 5.598, "c": 7.564}, "sites": [["Sr", "4a", 0, 0, 0.25], ["Be", "8h", 0.127, 0.627, 0], ["N", "8h", 0.3321, 0.8321, 0]], "relaxed_in": "r²SCAN", "starting_structure": "a measured one from the Crystallography Open Database"}, "values": {"host_band_gap_eV": 3.06, "stable_charges": [1, 0], "transition_levels": [{"charges": "+1/0", "above_valence_band_eV": 1.35, "below_conduction_band_eV": 1.71}]}, "ground_state": {"method": "r²SCAN", "program": "our DFT code", "energy_above_hull_meV_per_atom": 0, "magnetic_order": "none"}, "notes_on_the_results": {"notes": ["VASP then ran HSE06 on two of the defect's structures and on the perfect cell, with the atoms held. Those are the states that were stable in r²SCAN or might become so, with any other spin that lay lowest in PBEsol but that neither of the two could hold, and the hybrid hasn't tested any other charge. The valence-band top is the perfect cell's highest level, moved by r²SCAN's step from its k-point to the true top, and the gap of 3.1 eV is HSE06's by our DFT code.", "As the Fermi level rises through the gap, the defect's charge goes from +1 to 0. (+1/0) lies 1.35 eV above the valence-band top and 1.71 eV below the conduction-band bottom. No negative state was found to be stable in the gap.", "Counting from the valence-band top, the study from r²SCAN's energies, in the same gap, has (+1/0) at 1.45 eV.", "At a charge of +1, with six unpaired electrons and 97% of the atoms' spin on one Eu, it has 8 N at 2.68 to 2.74 Å and 8 Be at 2.85 to 2.89 Å, where Sr had 8 N at 2.81 Å and 8 Be at 2.91 Å. At a charge of 0, with seven unpaired electrons and 98% of the atoms' spin on one Eu, it has 8 N at 2.79 Å and 8 Be at 2.89 Å, where Sr had 8 N at 2.81 Å and 8 Be at 2.91 Å.", "HSE06 often makes so wide a gap too narrow, by a few tenths of an eV or, in the widest, by over 2 eV, so levels may lie further from one edge or both than is given, and one just inside the true gap may be missed."]}, "run_times": {"this_property": ["Our DFT code, r²SCAN single point (10 atoms, 75 k-points): 5 s on 4 vCPUs (Intel Xeon 6975P-C).", "Our DFT code, HSE06 single point with band energies (10 atoms, 75 k-points, bands at 6 k-points): 44 s on 16 vCPUs (AMD EPYC).", "Our DFT code, r²SCAN single point with band energies (10 atoms, 6×6×6 k-mesh, bands at 4 k-points): 7 s on 4 vCPUs (Intel Xeon 6975P-C).", "Our DFT code, r²SCAN DFPT Γ-point phonons, permittivity and Born charges with their ground state (10 atoms, 5×5×5 k-mesh, further k-points of its own for the field's response): 14 s on 16 vCPUs (AMD EPYC).", "pydefect, finite-size charge corrections, 18 runs: 2 to 3 s each on 4 vCPUs, summing to 41 s.", "Its runs, timed or not, include those on the perfect crystal, and the semilocal search for the defect's structures."]}}